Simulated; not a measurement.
{"fragment": "Rh(CH2CHCH2)(CO)2", "formula": "RhC5H5O2", "covered_by": "O*, 8 in the cell, or 7.9 a nm²", "face": "Rh(111)", "about": "Part of a network of reactions for the thermal atomic layer deposition of Rh on itself. The slab was cut from the crystal at rev-vdW-DF2's lattice (a = 3.811 Å), and is 6.6 Å thick, with its lowest 50% of atoms held. In rev-vdW-DF2's tests of this slab with Cl, CO and an adatom, a finer k-mesh than the energies' moved an energy of adsorption by up to 0.01 eV (0.6%), a wider cell (where the site was the same) by 0.04 eV (2.1%), and more held layers by 0.06 eV (3.0%), where the percentages are of those energies' mean size. The clean slab has no moment in rev-vdW-DF2, but r²SCAN+rVV10 has a magnetic state that is 3 meV an atom lower, which isn't used.", "method": "Plane-wave PAW DFT in our DFT code. rev-vdW-DF2 made the structures and vibrations, from starts that learned potentials proposed, and r²SCAN+rVV10, optB88-vdW and RPBE are single points on those structures. optB88-vdW is close kin to rev-vdW-DF2, so their agreement shows little. RPBE has no dispersion, so it binds large fragments too weakly, to the slab and to each other. A star marks what is adsorbed. Energies are electronic, with no zero-point energy unless they say so. PET-MAD ran with D3 dispersion. The slab is Rh64, with its lowest 32 atoms held, in a cell of 1.01 nm² by 27.5 Å, with a dipole correction. Its k-mesh is 2×2 shifted for structures and 3×3 shifted for energies, which are extrapolated from a Gaussian smearing of 0.2 eV. Each energy had a search for lower electronic states. rev-vdW-DF2's also tested for a magnet, and the other methods have spin only where it found one. In a bond or a structure the slab's atoms are marked (s) and the layer's (l), and z is from the slab's highest atom under the layer alone. Atoms count as bonded within 1.22 times the sum of their covalent radii plus 0.1 Å, and hollows of different stacking aren't told apart. Wavenumbers are with the slab held still, so by the reduced mass the stretch of a bond to one of its atoms is too low, by up to about half where that atom is much the lighter. The layer is held still too, so the stretch of a heavy atom's bond to one of its light atoms can be several times too low. The layer's copies are spectators, and whatever the equation names is added to them. Every structure has that same count, which stay whole on the slab but are arranged anew, and its energy is taken against the layer alone, as its own search arranged it, which needn't be the lowest way. What is added can squeeze the spectators into the rest of a small cell, which can cost more than on a wide face at this coverage. Only a metal atom that is added, bare or in a complex, may bond to spectators, and not if one of its ligands is their like. Any other bond to one counts as another species, and so as another step. Whether such a layer would form, or last at a process's temperature, isn't tested here.", "the_layer_alone_in_rev-vdW-DF2": {"copies_by_their_bonds": {"O to 3 Rh": 8}}, "known_errors": ["Against 9 binding energies of H, O and small molecules on Ru, Rh and Ir, derived from measurements, the mean absolute error was 0.33 eV (29% of the mean size) in rev-vdW-DF2, 0.49 (43%) in r²SCAN+rVV10, 0.33 (29%) in optB88-vdW and 0.29 (25%) in RPBE. In rev-vdW-DF2, all of them were too strong. RPBE's error is mostly that of NH₃ and two alkanes, which it binds too weakly or not at all. In rev-vdW-DF2, 7 differences between them of over 0.2 eV (0.61 on average) were 25% off, and 100% had the right sign. So rev-vdW-DF2 missed our pass mark (0.2 eV and 25%, with differences under 50% off and 85% right in sign). Trends between faces are barely tested. No measured case had a halogen, a precursor or a large ligand, or was on Mo or a compound.", "In all 26 whole reactions that were checked against tabulated enthalpies (of metal halides, carbonyls and RuO₄), all four methods put the way from the gaseous precursor to the film too far uphill, by a mean 1.6 to 1.9 eV a molecule (47% to 57% of the mean size). Their spread doesn't show this error, and how it's shared among the steps is unknown.", "That check is of clean faces. Among spectators only two values were checked, water's binding among O on Ru and CO's barrier to burning among O on Rh (with 0.44 of a layer, against the measured 0.5), and the mean absolute error was 0.18 eV (20% of the mean size) in rev-vdW-DF2, 0.33 (37%) in r²SCAN+rVV10, 0.18 (21%) in optB88-vdW and 0.27 (30%) in RPBE. These are too few for a pass.", "A lower arrangement may exist. A fragment that is no step's reactant has seldom had such a start.", "Of 161 random states and tops on covered faces, a search twice as long from another seed found one lower by over 0.1 eV for 29 (18%), by 1.12 eV at most, and only a higher one for 25. It found one for 1 of the 2 that had none.", "In 14 random cases with no spin in the narrower cells, VASP's r²SCAN+rVV10 gave the saddles' heights over their two ends within 0.008 eV of this program's on average (1.0% of their mean size), and 0.04 eV at worst."], "search": "The learned potential PET-MAD relaxed 56 starts, and then 64 changes to the lowest. The starts brought the free molecule down onto the layer or into a hole in it, or took its poses from the clean face, so a lower form may lie behind a barrier. Another learned potential relaxed the lowest again. DFT relaxed 5 of the proposed structures.", "reaction": "Rh(CH2CHCH2)(CO)2(g) → Rh(CH2CHCH2)(CO)2*", "its_energy_eV": {"covered": {"rev-vdW-DF2": -2.05, "r²SCAN+rVV10": -2.57, "optB88-vdW": -2.07, "RPBE": -0.06, "range": "2.51 eV, 149% of their mean size (0.52 eV without RPBE)", "signs": "agree"}, "clean": {"rev-vdW-DF2": -3.27, "r²SCAN+rVV10": -3.78, "optB88-vdW": -3.25, "RPBE": -1.63}}, "rise_from_the_clean_face_eV": {"rev-vdW-DF2": 1.22, "r²SCAN+rVV10": 1.21, "optB88-vdW": 1.18, "RPBE": 1.56, "range": "0.38 eV, 29% of their mean size (0.04 eV without RPBE)", "signs": "agree"}, "entrance": "PET-MAD pressed the molecule through the layer onto the slab and lifted it off in several ways, and DFT relaxed only the highest point of the lowest one or two, with the height of its centre held and springs that keep its bonds from stretching far, which can raise it. A point whose layer then moved by over 0.8 Å is passed over, so the easiest way in may be lower. It lay 3.0 Å from the slab, and at -0.47 eV against the free molecule in rev-vdW-DF2. So no clear barrier over the gas was seen, but the potential may hide one further in.", "in_rev-vdW-DF2": {"bonded": "Rh to 3 Rh; C to 1 Rh (×2)", "bonded_on_the_clean_face": "Rh to 3 Rh; C to 1 Rh (×2)", "bonds_to_the_slab_Å": {"Rh1–Rh(s)": [2.59, 2.71, 2.72], "C10–Rh(s)": [1.99], "C12–Rh(s)": [1.99]}, "own_bonds_Å": {"Rh1–C2": 2.2, "Rh1–C5": 2.2, "C2–C5": 1.41, "Rh1–C7": 2.2, "C5–C7": 1.41, "Rh1–C10": 2.04, "C10–O11": 1.17, "Rh1–C12": 2.04, "C12–O13": 1.17}, "bader_charge_e": 0.17, "bader_charges_e": {"Rh1": 0.39, "C2": -0.1, "C5": -0.04, "C7": -0.1, "C10": 0.88, "O11": -1.07, "C12": 0.88, "O13": -1.06}, "work_function_eV": {"the_layer_alone": 6.42, "with_it": 5.3}, "wavenumbers_cm-1": "58 77 77 83 89 118 151 162 222 227 323 351 365 368 391 412 429 436 460 484 724 758 892 944 949 983 1009 1191 1217 1379 1456 1484 1852 1865 3019 3022 3067 3128 3130", "to_the_nearest_spectators_Å": ["H8–O(l) 2.37", "H3–O(l) 2.37", "C12–O(l) 3.02"], "structure_Å": "Rh1 0.00 0.00 2.13; C2 1.20 1.12 3.59; H3 1.27 2.07 3.05; H4 2.15 0.69 3.91; C5 -0.01 0.74 4.20; H6 -0.03 -0.05 4.95; C7 -1.21 1.15 3.56; H8 -1.25 2.10 3.02; H9 -2.17 0.73 3.87; C10 -1.55 -1.32 2.03; O11 -2.16 -1.86 2.87; C12 1.55 -1.32 2.03; O13 2.16 -1.87 2.87; Rh(s) -1.34 -1.15 0.06; Rh(s) 1.33 -1.15 0.06; Rh(s) -0.01 1.19 -0.17; O(l) -2.66 2.68 1.21; O(l) 2.64 2.67 1.22; O(l) 1.34 -4.22 1.18"}, "run_times": ["a search for a fragment's layers with the learned potential PET-MAD (84 atoms): 712 s on 16 vCPUs (AMD EPYC).", "anneals by molecular dynamics, and relaxations with a learned potential, and not DFT (72 atoms): 113 s on one shared H100.", "relaxations with a learned potential, and not DFT, 2 runs (72 to 85 atoms): 1 to 2 s each on one shared H100.", "rev-vdW-DF2 relaxation of a slab in our DFT code, 10 runs (72 to 85 atoms): 29 to 2,204 s each on 16 vCPUs (AMD EPYC, Intel Xeon).", "rev-vdW-DF2 single point on a slab in our DFT code, with a search for lower electronic states, 8 runs (72 to 85 atoms): 26 to 1,285 s each on 16 vCPUs (AMD EPYC, Intel Xeon).", "a search for a fragment's poses with the learned potential PET-MAD (77 atoms): 1,433 s on 16 vCPUs (AMD EPYC).", "a search for a fragment's poses among spectators with the learned potential PET-MAD (85 atoms): 994 s on 16 vCPUs (AMD EPYC).", "r²SCAN+rVV10 single point on a slab in our DFT code, with a search for lower electronic states, 4 runs (72 to 85 atoms): 177 to 456 s each on 16 vCPUs (AMD EPYC, Intel Xeon).", "optB88-vdW single point on a slab in our DFT code, with a search for lower electronic states, 4 runs (72 to 85 atoms): 76 to 301 s each on 16 vCPUs (AMD EPYC, Intel Xeon).", "RPBE single point on a slab in our DFT code, with a search for lower electronic states, 4 runs (72 to 85 atoms): 38 to 226 s each on 16 vCPUs (AMD EPYC, Intel Xeon).", "rev-vdW-DF2 force constants of an adsorbate by finite differences in our DFT code, 3 runs (85 atoms): 598 to 821 s each on 16 vCPUs (AMD EPYC, Intel Xeon).", "rev-vdW-DF2 relaxation with a molecule's height held in our DFT code, with the learned potential PET-MAD choosing the steps, 2 runs (85 atoms): 431 to 576 s each on 16 vCPUs (Intel Xeon)."]}